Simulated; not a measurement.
{"formula": "Ti2MnGa", "space_group": "P4/mmm", "property": "relaxed structure and formation energy", "method": {"name": "r²SCAN", "program": "dft", "known_error": "On alloys and other crystals with few anions or none in our tests, it missed measured formation enthalpies by 0.05 eV per atom and volumes by 1.5% on average. Its competing phases and elements may have used any of our builds. Put on one zero, their energies agreed within 0.13 meV per atom in nine of ten, but about one magnetic run in fifty ended in another state."}, "notes": ["A learned potential took the relaxation's first steps, and DFT finished it. No distortion of lower symmetry was looked for, except any that an order of spins or orbitals brings, so the crystal may be unstable against one.", "In our tests the cohesive energies of 22 transition metals missed by 0.4 eV per atom on average, and a compound carries its elements' errors in proportion.", "The states at the Fermi level are averaged over about 0.1 eV.", "The formation energy is relative to ω-Ti (lower in r²SCAN than its usual form), antiferromagnetic δ-Mn (lower in r²SCAN than its usual form) and α-Ga."], "values": {"formation_energy_eV_per_atom": -0.369, "energy_above_hull_meV_per_atom": 18, "cohesive_energy_eV_per_atom": 4.23, "band_gap_eV": 0.0, "states_at_fermi_level_per_eV_per_atom": 0.29, "unenhanced_sommerfeld_coefficient_mJ_per_K2_per_mol_of_atoms": 0.68, "density_g_per_cm3": 6.44, "volume_Å3_per_atom": 14.21, "magnetic_order": "none", "dimensions_of_bonding": 3, "is_polar": false, "nearest_neighbours_Å": {"Ti–Mn": 2.58, "Ti–Ga": 2.71}, "neighbours": {"Ti": "4 Mn at 2.58 Å, 4 Ga at 2.71 Å and 6 Ti (1 at 2.79, 4 at 3.06 and 1 at 3.27 Å)", "Mn": "8 Ti at 2.58 Å, 2 Ga at 3.03 Å and 4 Mn at 3.06 Å", "Ga": "8 Ti at 2.71 Å, 2 Mn at 3.03 Å and 4 Ga at 3.06 Å"}, "lowest_mixture_of_other_formulas": [{"formula": "Ti5Ga3", "space_group": "I4/mcm", "share_of_atoms": 0.444, "formation_energy_eV_per_atom": -0.507, "structure_is_from": "the Materials Project"}, {"formula": "TiMn2", "space_group": "P6_3/mmc", "share_of_atoms": 0.333, "formation_energy_eV_per_atom": -0.134, "structure_is_from": "the Materials Project"}, {"formula": "Ti4MnGa3", "space_group": "I4/mcm", "share_of_atoms": 0.222, "formation_energy_eV_per_atom": -0.485, "structure_is_from": "our own calculations"}], "energy_above_that_mixture_meV_per_atom": 9}, "structure": {"cell": {"a": 3.064, "c": 6.057}, "sites": [["Ti", "2g", 0, 0, 0.2301], ["Mn", "1c", 0.5, 0.5, 0], ["Ga", "1d", 0.5, 0.5, 0.5]], "relaxed_in": "r²SCAN", "before_relaxation": {"source": "a calculated one from the Open Quantum Materials Database", "space_group": "P4/mmm", "cell": {"a": 3.058, "c": 6.123}, "sites": [["Ti", "2g", 0, 0, 0.2279], ["Mn", "1c", 0.5, 0.5, 0], ["Ga", "1d", 0.5, 0.5, 0.5]]}}, "notes_on_the_results": {"notes": ["The hull is built from a list of measured and predicted phases of these elements, in the same method. Most of those were relaxed by a learned potential and then loosely by DFT, which in a few left the potential's cell as it was. Where a further search of such a phase's structure and magnetic order ended lower and lowers the hull, that result counts.", "The crystal lies 18 meV per atom above another structure of this formula, one from the Materials Project in space group F-43m. That structure has a formation energy of −0.387 eV per atom and 15.4 Å³ per atom, and is listed with 4 atoms in its primitive cell. On its own mesh of k-points, that structure's gap is 0.2 eV in r²SCAN (a full calculation may find another magnetic order, and a gap that differs by about 1 eV).", "The relaxed crystal is itself among the listed phases, one from OQMD.", "No lower state came from starting with parallel or opposed spins.", "It has no gap, as the valence and conduction bands overlap, by at least 0.60 eV."]}, "run_times": {"relaxation_and_ground_state": ["The learned potential PET-OMat, first guess at the structure, which DFT may not use (4 atoms): 12 s on 4 vCPUs (AMD EPYC).", "r²SCAN single point, 13 runs: from 6 s (4 atoms, 810 k-points, light settings) to 34 s (8 atoms, 400 k-points, spin-polarised, light settings) on 4 vCPUs (AMD EPYC), summing to 2.9 min.", "r²SCAN single point (16 atoms, 250 k-points, spin-polarised, light settings): 23 s on 16 vCPUs (AMD EPYC).", "r²SCAN relaxation, 3 runs (4 atoms): from 11 s (648 k-points, 6 steps) to 32 s (512 k-points, spin-polarised, 10 steps) on 4 vCPUs (AMD EPYC), summing to 73 s.", "r²SCAN relaxation (4 atoms, 3,584 k-points, 5 steps): 12 s on 16 vCPUs (AMD EPYC).", "r²SCAN single point, 5 runs (spin-polarised, light settings): from 16 s (4 atoms, 648 k-points) to 11 min (8 atoms, 400 k-points) on 4 vCPUs (AMD EPYC), summing to 13 min.", "r²SCAN single point with band energies, 3 runs (4 atoms, 810 k-points): from 7 s (bands at 10 k-points) to 11 s (bands at 337 k-points) on 4 vCPUs (AMD EPYC), summing to 26 s.", "r²SCAN single point with band energies (4 atoms, 810 k-points, bands at 1,088 k-points): 9 s on 16 vCPUs (AMD EPYC).", "Together these used 83 vCPU-minutes."]}}